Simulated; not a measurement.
{"material": "amorphous AlN on Ga₂AsP", "family": "amorphous insulators on silicon, germanium and other cubic channels", "design": {"channel": "Ga2AsP", "host": "Al", "guest": null, "share": 0.2, "nitrogen": 1}, "what": "one periodic stack of amorphous AlN and Ga₂AsP(001), with two interfaces", "formula": "Al89Ga48As20N97P20", "method": "A stack is periodic, with two abrupt interfaces on Ga₂AsP(001), and has no native oxide, interlayer, hydrogen or fixed charge. Both of the channel's faces end in Ga. The insulator has just enough extra anions to take the electrons of the faces' cut bonds. The channel is an unstrained, ordered cell of eight atoms, and not a random alloy. The insulator was melted and quenched between the faces by the learned potential PET-MAD, with every mass set to 25 u, under restraints that keep the channel whole, its back bonds free of anions, the anions apart and the film unpolarised. Then r²SCAN relaxed it for up to about eight steps at one k-point, with the channel's inner planes held, and lined up the two sides by the potentials at their atoms. The insulator's edges are medians over 6 cells of the glass alone, which PET-MAD quenched and r²SCAN relaxed. They are from PBE0 with 1/ε∞ of exact exchange, in one snapshot of PET-MAD's zero-point and 300 K vibrations. The channel's edges are HSE06's at r²SCAN's lattice, with the valence edge raised as spin–orbit coupling raises r²SCAN's. The code is our DFT code, but for the channel's lattice and spin–orbit shift and the glass's ε∞, which are VASP's.", "check_against_measurements": {"summary": "This method failed its check, against internal photoemission from one group on 12 channels and photoemission from seven groups on silicon. Between channels, a change in the insulator's conduction edge over the channel's valence edge was 0.68 eV off (root mean square), where 0.5 was allowed and predicting no change gives 0.70. A change of insulator was 0.69 eV off for electrons, against 0.64, and 0.87 for holes, against 0.92. Without silica, both were about twice as far off as predicting no change. Against internal photoemission, the conduction edges of insulators other than silica lay 0.5 eV too low on silicon, on average, and 0.5 eV too high on germanium. Barriers for holes were 0.7 eV too high on average, and Al₂O₃'s and HfO₂'s on silicon 0.9 to 2.3 eV too high. Nine of the alloy channels weren't compared, SiGe among them. The channel's gap, which the barrier for electrons subtracts, is unchecked, as are the density, the permittivity and the bonds.", "properties": {}}, "caveats": ["The potential feels no long-range field, and it sets where the ions near the interface end up, and so the interface's dipole. Melting eight pairs again in r²SCAN moved their mean barriers by up to 0.7 eV, and the standard errors leave that out.", "A stack has a gap if r²SCAN gives it over 0.3 eV at its one k-point. The others are averaged in, and the mean is unsound if they are the majority.", "By our own rule, a cell is partly crystallised if its cations' strongest Bragg peak is over half a perfect crystal's. Glassy ones have 0.15 to 0.4 of it, and some lie between.", "The hybrid's gaps of these glasses can miss those of real films by about 2 eV either way. Silica's is 9.9 eV against a measured 8.9 (Afanas'ev and Stesmans, 2000)."], "this_stack": {"electron_barrier_ev": 0.782, "hole_barrier_ev": 1.042, "r2scan_gap_at_one_k_point_ev": 1.506}, "mean_of_all_stacks": {"electron_barrier_ev": 0.539, "hole_barrier_ev": 1.284, "percent_with_a_gap": 90.0}, "partly_crystallised": false, "strongest_bragg_peak_of_the_cations": 0.148, "mean_atom_of_the_channel_faces": {"bonds_to_insulator_anions": 1.625, "bonds_to_insulator_cations": 0.25, "bonds_along_the_face": 0.0, "share_with_under_four_bonds": 0.375}, "largest_force_left_ev_angstrom": 0.095, "quench_ps": 13.8, "structure_from_learned_potential": {"lattice_angstrom": [[11.115, 0.0, 0.0], [0.0, 11.115, 0.0], [0.0, 0.0, 33.963]], "sites_fractional": [["Ga", 0.0178, 0.971, 0.413], ["Ga", 0.2764, 0.2647, 0.4118], ["Ga", 0.0507, 0.5158, 0.4248], ["Ga", 0.2254, 0.7266, 0.3975], ["Ga", 0.503, 0.0111, 0.402], ["Ga", 0.7753, 0.2703, 0.4164], ["Ga", 0.4802, 0.4801, 0.4145], ["Ga", 0.7277, 0.7539, 0.4069], ["P", 0.1395, 0.3871, 0.3727], ["As", 0.3696, 0.1295, 0.3645], ["P", 0.1254, 0.874, 0.3633], ["As", 0.3874, 0.6232, 0.3673], ["P", 0.6388, 0.383, 0.3722], ["As", 0.8926, 0.1252, 0.3763], ["P", 0.6293, 0.8883, 0.3643], ["As", 0.882, 0.6237, 0.3772], ["Ga", 0.0139, 0.2567, 0.331], ["Ga", 0.247, 0.0022, 0.3243], ["Ga", 0.995, 0.7422, 0.3276], ["Ga", 0.2491, 0.502, 0.3269], ["Ga", 0.5135, 0.2572, 0.3283], ["Ga", 0.7565, 0.0127, 0.3272], ["Ga", 0.5089, 0.7542, 0.3258], ["Ga", 0.7531, 0.5062, 0.3297], ["P", 0.125, 0.125, 0.2864], ["As", 0.375, 0.375, 0.2864], ["P", 0.125, 0.625, 0.2864], ["As", 0.375, 0.875, 0.2864], ["P", 0.625, 0.125, 0.2864], ["As", 0.875, 0.375, 0.2864], ["P", 0.625, 0.625, 0.2864], ["As", 0.875, 0.875, 0.2864], ["Ga", 0.0044, 0.0, 0.2455], ["Ga", 0.2456, 0.25, 0.2455], ["Ga", 0.0044, 0.5, 0.2455], ["Ga", 0.2456, 0.75, 0.2455], ["Ga", 0.5044, 0.0, 0.2455], ["Ga", 0.7456, 0.25, 0.2455], ["Ga", 0.5044, 0.5, 0.2455], ["Ga", 0.7456, 0.75, 0.2455], ["P", 0.125, 0.375, 0.2045], ["As", 0.375, 0.125, 0.2045], ["P", 0.125, 0.875, 0.2045], ["As", 0.375, 0.625, 0.2045], ["P", 0.625, 0.375, 0.2045], ["As", 0.875, 0.125, 0.2045], ["P", 0.625, 0.875, 0.2045], ["As", 0.875, 0.625, 0.2045], ["Ga", 0.0044, 0.25, 0.1636], ["Ga", 0.2456, 0.0, 0.1636], ["Ga", 0.0044, 0.75, 0.1636], ["Ga", 0.2456, 0.5, 0.1636], ["Ga", 0.5044, 0.25, 0.1636], ["Ga", 0.7456, 0.0, 0.1636], ["Ga", 0.5044, 0.75, 0.1636], ["Ga", 0.7456, 0.5, 0.1636], ["P", 0.125, 0.125, 0.1227], ["As", 0.375, 0.375, 0.1227], ["P", 0.125, 0.625, 0.1227], ["As", 0.375, 0.875, 0.1227], ["P", 0.625, 0.125, 0.1227], ["As", 0.875, 0.375, 0.1227], ["P", 0.625, 0.625, 0.1227], ["As", 0.875, 0.875, 0.1227], ["Ga", 0.0043, 0.0017, 0.079], ["Ga", 0.2452, 0.2498, 0.084], ["Ga", 0.9969, 0.4991, 0.0785], ["Ga", 0.24, 0.7572, 0.0814], ["Ga", 0.4987, 0.007, 0.0826], ["Ga", 0.7496, 0.2499, 0.0797], ["Ga", 0.501, 0.5082, 0.083], ["Ga", 0.7465, 0.7475, 0.078], ["P", 0.1283, 0.363, 0.0415], ["As", 0.3624, 0.126, 0.0399], ["P", 0.1251, 0.8803, 0.0369], ["As", 0.3885, 0.6495, 0.0428], ["P", 0.6205, 0.3842, 0.04], ["As", 0.8781, 0.13, 0.033], ["P", 0.6207, 0.8905, 0.0426], ["As", 0.8764, 0.6241, 0.0311], ["Ga", 0.0423, 0.2169, 0.991], ["Ga", 0.2468, 0.9996, 0.9901], ["Ga", 0.9936, 0.7854, 0.9879], ["Ga", 0.2455, 0.5184, 0.016], ["Ga", 0.5026, 0.2493, 0.0058], ["Ga", 0.7591, 0.9766, 0.9965], ["Ga", 0.4845, 0.808, 0.9964], ["Ga", 0.7265, 0.5022, 0.9923], ["Al", 0.3926, 0.3973, 0.4838], ["N", 0.8295, 0.0396, 0.7798], ["N", 0.9048, 0.4567, 0.8825], ["N", 0.5272, 0.181, 0.6649], ["Al", 0.5847, 0.9106, 0.4795], ["Al", 0.8405, 0.2953, 0.7603], ["Al", 0.7896, 0.0628, 0.911], ["N", 0.9523, 0.2242, 0.6005], ["N", 0.9404, 0.6821, 0.4998], ["N", 0.1282, 0.0896, 0.9547], ["N", 0.3424, 0.7383, 0.9], ["N", 0.9677, 0.4577, 0.6293], ["Al", 0.2083, 0.9789, 0.7749], ["N", 0.9881, 0.1767, 0.5079], ["N", 0.5833, 0.7211, 0.9613], ["Al", 0.1942, 0.4563, 0.5469], ["N", 0.5542, 0.4063, 0.7902], ["Al", 0.301, 0.0029, 0.6108], ["Al", 0.8128, 0.503, 0.647], ["Al", 0.819, 0.3315, 0.8546], ["Al", 0.2366, 0.449, 0.8651], ["N", 0.6173, 0.6934, 0.7225], ["Al", 0.6734, 0.7274, 0.8551], ["Al", 0.6232, 0.8608, 0.7117], ["N", 0.5675, 0.3757, 0.5856], ["Al", 0.8343, 0.7618, 0.8007], ["Al", 0.4076, 0.6528, 0.8497], ["N", 0.4169, 0.1478, 0.5874], ["N", 0.4567, 0.2505, 0.507], ["N", 0.2536, 0.3277, 0.9098], ["N", 0.2014, 0.5332, 0.6647], ["Al", 0.9361, 0.4055, 0.5786], ["Al", 0.4884, 0.6304, 0.693], ["Al", 0.1665, 0.4514, 0.7736], ["N", 0.0885, 0.8002, 0.9421], ["N", 0.5523, 0.6423, 0.8749], ["N", 0.997, 0.9837, 0.6516], ["Al", 0.0672, 0.9517, 0.9209], ["N", 0.43, 0.3249, 0.4334], ["Al", 0.1962, 0.6799, 0.9281], ["N", 0.4371, 0.1749, 0.7452], ["N", 0.3444, 0.9298, 0.7471], ["Al", 0.547, 0.2331, 0.5544], ["Al", 0.551, 0.6707, 0.483], ["N", 0.7705, 0.3126, 0.6488], ["N", 0.6523, 0.6372, 0.5265], ["Al", 0.0973, 0.208, 0.7282], ["N", 0.3974, 0.3979, 0.6475], ["Al", 0.3053, 0.2714, 0.7536], ["N", 0.7245, 0.9853, 0.6955], ["N", 0.2097, 0.192, 0.4581], ["N", 0.8605, 0.5779, 0.6943], ["Al", 0.4894, 0.6923, 0.9199], ["N", 0.0806, 0.7811, 0.6869], ["N", 0.0858, 0.7177, 0.6005], ["N", 0.5073, 0.2761, 0.8769], ["Al", 0.8306, 0.9588, 0.6551], ["N", 0.3412, 0.8499, 0.587], ["Al", 0.9332, 0.3163, 0.6585], ["Al", 0.3297, 0.7688, 0.7641], ["N", 0.4692, 0.8141, 0.5064], ["N", 0.0893, 0.0348, 0.7345], ["Al", 0.586, 0.7866, 0.5452], ["Al", 0.3274, 0.874, 0.5273], ["N", 0.0337, 0.5119, 0.5516], ["N", 0.3907, 0.9288, 0.9641], ["Al", 0.9681, 0.964, 0.7661], ["N", 0.9649, 0.3091, 0.7146], ["N", 0.2419, 0.4561, 0.4945], ["N", 0.7376, 0.044, 0.6194], ["N", 0.0603, 0.9265, 0.4625], ["Al", 0.1244, 0.2185, 0.9149], ["Al", 0.1822, 0.6521, 0.701], ["N", 0.8456, 0.7932, 0.6531], ["Al", 0.2837, 0.1617, 0.5556], ["Al", 0.0577, 0.1902, 0.5566], ["N", 0.0867, 0.184, 0.8629], ["N", 0.4113, 0.0586, 0.8971], ["Al", 0.0472, 0.0999, 0.6213], ["Al", 0.3935, 0.2358, 0.9135], ["N", 0.4365, 0.6792, 0.7939], ["Al", 0.6436, 0.2999, 0.6866], ["N", 0.9214, 0.9856, 0.8891], ["Al", 0.6065, 0.0343, 0.6564], ["Al", 0.4806, 0.8003, 0.6219], ["N", 0.5063, 0.0535, 0.4553], ["N", 0.7066, 0.1647, 0.5525], ["N", 0.4435, 0.557, 0.4659], ["N", 0.997, 0.4156, 0.4645], ["N", 0.6721, 0.9839, 0.94], ["Al", 0.9524, 0.093, 0.8387], ["Al", 0.7139, 0.5523, 0.7198], ["N", 0.1545, 0.6579, 0.4411], ["Al", 0.0068, 0.8111, 0.6358], ["Al", 0.4192, 0.5061, 0.785], ["Al", 0.021, 0.5556, 0.8599], ["Al", 0.1928, 0.0636, 0.8468], ["N", 0.2141, 0.7426, 0.5168], ["N", 0.1121, 0.4554, 0.8257], ["Al", 0.3649, 0.8798, 0.6956], ["Al", 0.0638, 0.2958, 0.8211], ["N", 0.9803, 0.7234, 0.8365], ["Al", 0.773, 0.2018, 0.6046], ["Al", 0.9467, 0.4845, 0.729], ["Al", 0.879, 0.3582, 0.9263], ["Al", 0.5117, 0.0398, 0.9416], ["N", 0.3175, 0.442, 0.7474], ["N", 0.4683, 0.6385, 0.6382], ["Al", 0.5675, 0.4945, 0.6313], ["Al", 0.3746, 0.1426, 0.6926], ["N", 0.207, 0.5632, 0.9678], ["Al", 0.4627, 0.2716, 0.6225], ["N", 0.8455, 0.8509, 0.975], ["Al", 0.7528, 0.7364, 0.6094], ["N", 0.2402, 0.2449, 0.7], ["Al", 0.7001, 0.4939, 0.8015], ["N", 0.271, 0.0319, 0.515], ["Al", 0.4525, 0.0281, 0.775], ["N", 0.691, 0.4396, 0.854], ["Al", 0.8769, 0.826, 0.8742], ["Al", 0.8106, 0.2405, 0.513], ["N", 0.151, 0.2758, 0.7752], ["Al", 0.1135, 0.068, 0.4862], ["N", 0.8998, 0.2554, 0.8138], ["Al", 0.3368, 0.5386, 0.6295], ["Al", 0.1212, 0.9513, 0.6884], ["N", 0.7136, 0.569, 0.6103], ["N", 0.6174, 0.8346, 0.5945], ["N", 0.3746, 0.4893, 0.84], ["Al", 0.5252, 0.409, 0.8465], ["Al", 0.285, 0.4026, 0.6882], ["N", 0.1665, 0.0834, 0.5877], ["Al", 0.5563, 0.2235, 0.4627], ["Al", 0.1049, 0.5552, 0.6196], ["Al", 0.0777, 0.7652, 0.4803], ["N", 0.8191, 0.4046, 0.5373], ["Al", 0.7572, 0.5382, 0.8953], ["N", 0.1828, 0.9316, 0.8804], ["Al", 0.4603, 0.1238, 0.8484], ["Al", 0.3282, 0.9086, 0.9076], ["Al", 0.9866, 0.6809, 0.5572], ["N", 0.7532, 0.8679, 0.8377], ["N", 0.5119, 0.8927, 0.6696], ["N", 0.8083, 0.4618, 0.7615], ["Al", 0.7038, 0.9873, 0.5678], ["N", 0.1813, 0.2906, 0.544], ["N", 0.6984, 0.9018, 0.5196], ["N", 0.5201, 0.2138, 0.953], ["N", 0.5767, 0.1104, 0.81], ["N", 0.0625, 0.9888, 0.8128], ["Al", 0.9346, 0.5053, 0.5057], ["N", 0.3407, 0.7106, 0.7114], ["N", 0.8567, 0.7692, 0.5697], ["N", 0.7271, 0.4348, 0.9412], ["Al", 0.5684, 0.2447, 0.7721], ["Al", 0.9156, 0.7365, 0.7011], ["N", 0.1463, 0.5583, 0.8946], ["Al", 0.6833, 0.4953, 0.56], ["N", 0.2564, 0.5555, 0.5841], ["N", 0.0269, 0.3245, 0.9467], ["Al", 0.7963, 0.7566, 0.5196], ["Al", 0.0556, 0.7073, 0.7766], ["Al", 0.2738, 0.6132, 0.4809], ["N", 0.7181, 0.2484, 0.4656], ["Al", 0.1495, 0.446, 0.9364], ["N", 0.6075, 0.4697, 0.6869], ["N", 0.2787, 0.9969, 0.6668], ["Al", 0.6323, 0.293, 0.9163], ["N", 0.703, 0.661, 0.8041], ["Al", 0.7224, 0.7988, 0.9437], ["Al", 0.121, 0.3169, 0.4879], ["N", 0.188, 0.7949, 0.7911], ["N", 0.781, 0.7102, 0.8993], ["Al", 0.2322, 0.7198, 0.5745], ["Al", 0.3569, 0.1243, 0.4806], ["Al", 0.7424, 0.0779, 0.7371], ["Al", 0.689, 0.984, 0.8047], ["N", 0.3236, 0.0668, 0.8144], ["N", 0.6986, 0.2349, 0.7367], ["N", 0.9236, 0.7949, 0.7557], ["Al", 0.1135, 0.843, 0.8378], ["N", 0.5924, 0.9067, 0.7655], ["N", 0.6353, 0.7739, 0.4493], ["Al", 0.5832, 0.7375, 0.7748], ["N", 0.0838, 0.5722, 0.7458], ["N", 0.7858, 0.2275, 0.9013]]}, "structure_after_r2scan": {"lattice_angstrom": [[11.115, 0.0, 0.0], [0.0, 11.115, 0.0], [0.0, 0.0, 33.963]], "sites_fractional": [["Ga", 0.0086, 0.9612, 0.4122], ["Ga", 0.2695, 0.2453, 0.4111], ["Ga", 0.031, 0.4998, 0.4208], ["Ga", 0.215, 0.7132, 0.3984], ["Ga", 0.4981, 0.9972, 0.4013], ["Ga", 0.8219, 0.2889, 0.4317], ["Ga", 0.4731, 0.4626, 0.4142], ["Ga", 0.7175, 0.7402, 0.4072], ["P", 0.1373, 0.3772, 0.3725], ["As", 0.3712, 0.1223, 0.363], ["P", 0.1247, 0.8674, 0.3637], ["As", 0.3844, 0.6174, 0.3691], ["P", 0.6417, 0.38, 0.3751], ["As", 0.8896, 0.1272, 0.3798], ["P", 0.6313, 0.8817, 0.3644], ["As", 0.8774, 0.6195, 0.3761], ["Ga", 0.0099, 0.25, 0.3316], ["Ga", 0.2437, 0.9975, 0.3242], ["Ga", 0.9937, 0.7402, 0.3273], ["Ga", 0.2461, 0.4994, 0.3274], ["Ga", 0.5172, 0.259, 0.3299], ["Ga", 0.7573, 0.014, 0.3287], ["Ga", 0.5054, 0.7503, 0.3264], ["Ga", 0.7456, 0.5012, 0.3299], ["P", 0.125, 0.125, 0.2864], ["As", 0.375, 0.375, 0.2864], ["P", 0.125, 0.625, 0.2864], ["As", 0.375, 0.875, 0.2864], ["P", 0.625, 0.125, 0.2864], ["As", 0.875, 0.375, 0.2864], ["P", 0.625, 0.625, 0.2864], ["As", 0.875, 0.875, 0.2864], ["Ga", 0.0044, 0.0, 0.2455], ["Ga", 0.2456, 0.25, 0.2455], ["Ga", 0.0044, 0.5, 0.2455], ["Ga", 0.2456, 0.75, 0.2455], ["Ga", 0.5044, 0.0, 0.2455], ["Ga", 0.7456, 0.25, 0.2455], ["Ga", 0.5044, 0.5, 0.2455], ["Ga", 0.7456, 0.75, 0.2455], ["P", 0.125, 0.375, 0.2045], ["As", 0.375, 0.125, 0.2045], ["P", 0.125, 0.875, 0.2045], ["As", 0.375, 0.625, 0.2045], ["P", 0.625, 0.375, 0.2045], ["As", 0.875, 0.125, 0.2045], ["P", 0.625, 0.875, 0.2045], ["As", 0.875, 0.625, 0.2045], ["Ga", 0.0044, 0.25, 0.1636], ["Ga", 0.2456, 0.0, 0.1636], ["Ga", 0.0044, 0.75, 0.1636], ["Ga", 0.2456, 0.5, 0.1636], ["Ga", 0.5044, 0.25, 0.1636], ["Ga", 0.7456, 0.0, 0.1636], ["Ga", 0.5044, 0.75, 0.1636], ["Ga", 0.7456, 0.5, 0.1636], ["P", 0.125, 0.125, 0.1227], ["As", 0.375, 0.375, 0.1227], ["P", 0.125, 0.625, 0.1227], ["As", 0.375, 0.875, 0.1227], ["P", 0.625, 0.125, 0.1227], ["As", 0.875, 0.375, 0.1227], ["P", 0.625, 0.625, 0.1227], ["As", 0.875, 0.875, 0.1227], ["Ga", 0.003, 0.0018, 0.0793], ["Ga", 0.2467, 0.2465, 0.0837], ["Ga", 0.995, 0.4973, 0.0777], ["Ga", 0.2374, 0.7574, 0.0824], ["Ga", 0.4997, 0.0051, 0.0824], ["Ga", 0.7465, 0.253, 0.0783], ["Ga", 0.5024, 0.5046, 0.0829], ["Ga", 0.7498, 0.7429, 0.0781], ["P", 0.1221, 0.3542, 0.0419], ["As", 0.3581, 0.1162, 0.0395], ["P", 0.12, 0.8744, 0.0384], ["As", 0.3808, 0.6427, 0.0445], ["P", 0.6148, 0.3868, 0.0373], ["As", 0.8716, 0.1226, 0.0327], ["P", 0.6181, 0.88, 0.0431], ["As", 0.8685, 0.6158, 0.03], ["Ga", 0.0372, 0.2024, 0.991], ["Ga", 0.2423, 0.9801, 0.9901], ["Ga", 0.9908, 0.7696, 0.9906], ["Ga", 0.242, 0.5065, 0.0168], ["Ga", 0.4971, 0.2422, 0.0057], ["Ga", 0.7554, 0.9618, 0.9975], ["Ga", 0.4825, 0.7869, 0.9989], ["Ga", 0.6869, 0.5255, 0.9855], ["Al", 0.3747, 0.3716, 0.482], ["N", 0.8174, 0.0204, 0.7754], ["N", 0.892, 0.4395, 0.883], ["N", 0.5123, 0.1512, 0.6643], ["Al", 0.5695, 0.8848, 0.4787], ["Al", 0.8272, 0.2611, 0.7614], ["Al", 0.7846, 0.0437, 0.9134], ["N", 0.9356, 0.1942, 0.5979], ["N", 0.9221, 0.6533, 0.4977], ["N", 0.1223, 0.0705, 0.9551], ["N", 0.3434, 0.7146, 0.9018], ["N", 0.9541, 0.4265, 0.6281], ["Al", 0.1963, 0.9488, 0.7745], ["N", 0.9807, 0.1558, 0.5053], ["N", 0.5903, 0.6851, 0.9655], ["Al", 0.1766, 0.4265, 0.545], ["N", 0.5418, 0.3782, 0.7894], ["Al", 0.2821, 0.9711, 0.6107], ["Al", 0.7983, 0.473, 0.646], ["Al", 0.8118, 0.3095, 0.8562], ["Al", 0.2291, 0.4264, 0.8653], ["N", 0.6034, 0.6629, 0.7228], ["Al", 0.6662, 0.7112, 0.8552], ["Al", 0.6074, 0.8312, 0.7114], ["N", 0.5496, 0.3489, 0.5852], ["Al", 0.8236, 0.7353, 0.8], ["Al", 0.4074, 0.6251, 0.8514], ["N", 0.4024, 0.1199, 0.5866], ["N", 0.4436, 0.2276, 0.5053], ["N", 0.2475, 0.3055, 0.9099], ["N", 0.1875, 0.5037, 0.6646], ["Al", 0.9205, 0.376, 0.5772], ["Al", 0.4742, 0.5997, 0.6928], ["Al", 0.154, 0.4247, 0.7737], ["N", 0.0933, 0.7811, 0.9463], ["N", 0.5536, 0.6196, 0.8778], ["N", 0.9811, 0.9535, 0.6507], ["Al", 0.0614, 0.9275, 0.922], ["N", 0.4235, 0.3062, 0.4324], ["Al", 0.1952, 0.6582, 0.9289], ["N", 0.4222, 0.1467, 0.7449], ["N", 0.3328, 0.901, 0.7469], ["Al", 0.5288, 0.2083, 0.5535], ["Al", 0.5318, 0.6456, 0.4824], ["N", 0.757, 0.2831, 0.6483], ["N", 0.6356, 0.6102, 0.5254], ["Al", 0.0845, 0.1791, 0.728], ["N", 0.3843, 0.3693, 0.6474], ["Al", 0.292, 0.2453, 0.7528], ["N", 0.7078, 0.9541, 0.6938], ["N", 0.2004, 0.1659, 0.4564], ["N", 0.8469, 0.5462, 0.6939], ["Al", 0.4885, 0.6665, 0.9229], ["N", 0.0663, 0.7513, 0.6863], ["N", 0.0693, 0.6842, 0.6001], ["N", 0.5006, 0.246, 0.8768], ["Al", 0.8143, 0.926, 0.6537], ["N", 0.3232, 0.8197, 0.5865], ["Al", 0.9193, 0.2874, 0.6588], ["Al", 0.3189, 0.7403, 0.7643], ["N", 0.4535, 0.7892, 0.5059], ["N", 0.0785, 0.0057, 0.7344], ["Al", 0.57, 0.7595, 0.5443], ["Al", 0.3111, 0.8456, 0.5267], ["N", 0.0157, 0.4794, 0.5475], ["N", 0.3894, 0.9049, 0.9656], ["Al", 0.9554, 0.9397, 0.7658], ["N", 0.9509, 0.2795, 0.7145], ["N", 0.2169, 0.4258, 0.4908], ["N", 0.7228, 0.0129, 0.6182], ["N", 0.0477, 0.902, 0.4611], ["Al", 0.1176, 0.1981, 0.915], ["Al", 0.1688, 0.6232, 0.7009], ["N", 0.8309, 0.7609, 0.6525], ["Al", 0.2692, 0.1315, 0.5551], ["Al", 0.0451, 0.1637, 0.5551], ["N", 0.0829, 0.1586, 0.8634], ["N", 0.4024, 0.0337, 0.8983], ["Al", 0.0264, 0.0674, 0.6187], ["Al", 0.3861, 0.2114, 0.9135], ["N", 0.426, 0.6529, 0.7954], ["Al", 0.6282, 0.2716, 0.6857], ["N", 0.9138, 0.9648, 0.8903], ["Al", 0.5903, 0.0035, 0.6551], ["Al", 0.4649, 0.7697, 0.6214], ["N", 0.4957, 0.0313, 0.4551], ["N", 0.687, 0.1362, 0.5527], ["N", 0.421, 0.534, 0.4661], ["N", 0.9562, 0.3872, 0.4571], ["N", 0.6645, 0.9607, 0.9408], ["Al", 0.9485, 0.069, 0.8417], ["Al", 0.6999, 0.5212, 0.7191], ["N", 0.1367, 0.6348, 0.4396], ["Al", 0.992, 0.7795, 0.6353], ["Al", 0.4072, 0.4791, 0.7856], ["Al", 0.0121, 0.533, 0.8606], ["Al", 0.1846, 0.0354, 0.847], ["N", 0.1963, 0.7141, 0.5162], ["N", 0.1038, 0.4296, 0.8266], ["Al", 0.3501, 0.8502, 0.6954], ["Al", 0.0554, 0.2698, 0.8217], ["N", 0.9703, 0.6987, 0.8366], ["Al", 0.7575, 0.1718, 0.6045], ["Al", 0.9323, 0.4537, 0.7292], ["Al", 0.8679, 0.3463, 0.928], ["Al", 0.5046, 0.019, 0.9427], ["N", 0.3048, 0.4157, 0.748], ["N", 0.4519, 0.6087, 0.6379], ["Al", 0.5511, 0.4647, 0.631], ["Al", 0.3605, 0.1139, 0.6922], ["N", 0.2215, 0.538, 0.9665], ["Al", 0.4472, 0.2427, 0.6218], ["N", 0.8471, 0.8425, 0.9744], ["Al", 0.7381, 0.7063, 0.6082], ["N", 0.2271, 0.2176, 0.7], ["Al", 0.6882, 0.4666, 0.8012], ["N", 0.2594, 0.0054, 0.5138], ["Al", 0.44, 0.9998, 0.7748], ["N", 0.6797, 0.4117, 0.8533], ["Al", 0.8689, 0.8076, 0.8726], ["Al", 0.7862, 0.2158, 0.5149], ["N", 0.138, 0.249, 0.7752], ["Al", 0.1058, 0.0402, 0.4851], ["N", 0.8906, 0.2259, 0.8165], ["Al", 0.3219, 0.5078, 0.6284], ["Al", 0.1059, 0.9224, 0.6877], ["N", 0.6976, 0.5395, 0.6099], ["N", 0.6016, 0.8055, 0.5937], ["N", 0.3709, 0.4636, 0.8418], ["Al", 0.5168, 0.3745, 0.845], ["Al", 0.2715, 0.3741, 0.6877], ["N", 0.1495, 0.0529, 0.5865], ["Al", 0.5487, 0.2049, 0.4609], ["Al", 0.0909, 0.5248, 0.6202], ["Al", 0.0596, 0.7403, 0.4789], ["N", 0.7999, 0.3779, 0.5373], ["Al", 0.7394, 0.5193, 0.8932], ["N", 0.1744, 0.9026, 0.8807], ["Al", 0.4509, 0.0948, 0.8485], ["Al", 0.3211, 0.8837, 0.9081], ["Al", 0.9729, 0.649, 0.5556], ["N", 0.7476, 0.8479, 0.8358], ["N", 0.4964, 0.8619, 0.6692], ["N", 0.7958, 0.4305, 0.7619], ["Al", 0.6851, 0.9593, 0.567], ["N", 0.1709, 0.2612, 0.5433], ["N", 0.6836, 0.8733, 0.5191], ["N", 0.5134, 0.1942, 0.9536], ["N", 0.5655, 0.0843, 0.8092], ["N", 0.0502, 0.9623, 0.8134], ["Al", 0.9098, 0.4777, 0.5037], ["N", 0.327, 0.681, 0.7117], ["N", 0.8429, 0.7358, 0.5687], ["N", 0.7105, 0.4234, 0.9402], ["Al", 0.5544, 0.2168, 0.7708], ["Al", 0.9018, 0.7059, 0.7007], ["N", 0.1393, 0.5381, 0.8952], ["Al", 0.6651, 0.4687, 0.5596], ["N", 0.2387, 0.5232, 0.5833], ["N", 0.0203, 0.3089, 0.9467], ["Al", 0.7801, 0.7274, 0.5191], ["Al", 0.0433, 0.6804, 0.7762], ["Al", 0.2532, 0.5851, 0.4791], ["N", 0.7089, 0.2316, 0.4665], ["Al", 0.1484, 0.4246, 0.9367], ["N", 0.5925, 0.4409, 0.6864], ["N", 0.263, 0.9674, 0.6665], ["Al", 0.6241, 0.2747, 0.9168], ["N", 0.6926, 0.6355, 0.8054], ["Al", 0.7237, 0.7836, 0.944], ["Al", 0.1057, 0.2831, 0.487], ["N", 0.1761, 0.7681, 0.7906], ["N", 0.775, 0.695, 0.8993], ["Al", 0.2156, 0.6887, 0.5738], ["Al", 0.348, 0.0992, 0.4798], ["Al", 0.7305, 0.0533, 0.7331], ["Al", 0.6803, 0.9616, 0.802], ["N", 0.3156, 0.0348, 0.8153], ["N", 0.684, 0.2084, 0.7354], ["N", 0.9116, 0.7686, 0.7553], ["Al", 0.1039, 0.8158, 0.8374], ["N", 0.5797, 0.8777, 0.7654], ["N", 0.6138, 0.7479, 0.4473], ["Al", 0.5721, 0.7094, 0.7751], ["N", 0.0693, 0.5437, 0.7459], ["N", 0.7792, 0.2087, 0.9046]]}, "definitions": "The barrier for holes is the channel's valence edge less the insulator's, and that for electrons is the insulator's conduction edge less the channel's. By our own rule, the glass's valence edge passes over one filled level for every 20 anions, which in oxides usually puts it 0.2 to 0.7 eV under the highest, and with nitrogen can put it further. Its conduction edge passes over up to as many empty levels that are spread over fewer than ten atoms.", "run_times": ["r²SCAN and HSE06 on the channel's crystal in our DFT code (8 atoms): 49 s on 16 vCPUs (AMD EPYC).", "melt, quench and vibrations of the glass with PET-MAD, 6 runs (142 atoms): 3,089 to 3,964 s each on 4 vCPUs (AMD EPYC).", "r²SCAN relaxation of the glass in our DFT code, 6 runs (142 atoms): 77 to 174 s each on 16 vCPUs (AMD EPYC, Intel Xeon).", "levels of the glass in our DFT code, once with HSE06 and twice with dielectric-dependent PBE0, 6 runs (142 atoms): 147 to 551 s each on 16 vCPUs (AMD EPYC, Intel Xeon).", "melt and quench of the insulator on the channel with PET-MAD, 10 runs (274 atoms): 700 to 1,284 s each on 16 vCPUs (AMD EPYC, Intel Xeon).", "r²SCAN relaxation of the stack in our DFT code, 10 runs (274 atoms): 188 to 434 s each on 16 vCPUs (AMD EPYC, Intel Xeon)."]}